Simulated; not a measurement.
{"formula": "MgPdAs", "space_group": "F-43m", "property": "Bader charges", "method": {"name": "r²SCAN, with Bader's analysis of the density", "program": "our DFT code", "known_error": "In our tests on over 100 crystals, our DFT code's and VASP's mean charges of an element differed by 0.01 e in the median, and by about 0.3 e at most, in perchlorates, where our DFT code's match a calculation with all the electrons."}, "notes": ["A Bader charge is not an oxidation state: in a salt it's usually smaller, and in an alloy it also counts how the atoms share the space.", "Our own script averages the atoms' charges, and gives any maximum of the density on a bond between two like atoms of a non-metal or metalloid to those atoms.", "Electrons between the atoms, as in an electride, count as an atom's unless the density has a maximum there."], "caution": "The crystal's structure or ground state is in some doubt; see the notes after the results.", "values": {"mean_charges_e": {"Mg": 1.62, "Pd": -0.99, "As": -0.63}, "mean_basin_volumes_Å3": {"Mg": 6.0, "Pd": 23.5, "As": 25.4}}, "structure": {"cell": {"a": 6.037}, "sites": [["Mg", "4a", 0, 0, 0], ["Pd", "4c", 0.25, 0.25, 0.25], ["As", "4b", 0.5, 0.5, 0.5]], "relaxed_in": "r²SCAN", "starting_structure": "a calculated one, made by putting other elements into a structure from the Materials Project or the Crystallography Open Database and relaxing it with the learned potential PET-OMat"}, "ground_state": {"method": "r²SCAN", "program": "our DFT code", "energy_above_hull_meV_per_atom": 44, "magnetic_order": "none"}, "notes_on_the_results": {"notes": ["The remaining notes are on the crystal's structure and ground state.", "The crystal lies 44 meV per atom above another structure of this formula, one from our own calculations in space group I4/mmm."]}, "run_times": {"this_property": ["Our DFT code, r²SCAN single point with Bader charges (3 atoms, 16×16×16 k-mesh): 17 s on 4 vCPUs (Intel Xeon)."]}}